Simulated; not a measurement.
{"formula": "Y2ScZrN4", "space_group": "P2/m", "property": "relaxed structure and formation energy", "method": {"name": "r²SCAN", "program": "dft", "known_error": "On compounds other than oxides and halides in our tests, it missed measured formation enthalpies by 0.06 eV per atom and volumes by 1.6% on average. Its competing phases and elements may have used any of our builds. Put on one zero, their energies agreed within 0.13 meV per atom in nine of ten, but about one magnetic run in fifty ended in another state."}, "notes": ["A learned potential took the relaxation's first steps, and DFT finished it. No distortion of lower symmetry was looked for, except any that an order of spins or orbitals brings, so the crystal may be unstable against one.", "The hull is built from a list of measured and predicted phases of these elements, in the same method. Most of those were relaxed by a learned potential and then loosely by DFT, which in a few left the potential's cell as it was.", "In our tests the cohesive energies of 22 transition metals missed by 0.4 eV per atom on average, and a compound carries its elements' errors in proportion.", "The states at the Fermi level are averaged over about 0.1 eV.", "A label such as Y1 counts that element's sites, in the structure's order.", "Our list of phases has no other structure of this formula, so none was compared."], "values": {"formation_energy_eV_per_atom": -2.018, "energy_above_hull_meV_per_atom": 22, "cohesive_energy_eV_per_atom": 6.66, "band_gap_eV": 0.0, "states_at_fermi_level_per_eV_per_atom": 0.15, "unenhanced_sommerfeld_coefficient_mJ_per_K2_per_mol_of_atoms": 0.35, "density_g_per_cm3": 5.89, "volume_Å3_per_atom": 13.04, "magnetic_order": "none", "dimensions_of_bonding": 3, "is_polar": false, "nearest_neighbours_Å": {"Zr–N": 2.28, "Sc–N": 2.3, "Y–N": 2.4}, "neighbours": {"Y1": "6 N at 2.42 Å, 6 Y at 3.32 Å, 4 Sc at 3.34 Å and 2 Zr at 3.34 Å [YN₆ octahedron, angles 87 to 93°]", "Y2": "6 N (2 at 2.40 and 4 at 2.41 Å), 6 Y at 3.32 Å, 4 Zr at 3.34 Å and 2 Sc at 3.34 Å [YN₆ octahedron, angles 87 to 93°]", "Sc": "6 N (2 at 2.30 and 4 at 2.31 Å), 4 Zr at 3.32 Å, 2 Sc at 3.32 Å and 6 Y at 3.34 Å [ScN₆ octahedron]", "Zr": "6 N (2 at 2.28 and 4 at 2.29 Å), 4 Sc at 3.32 Å, 2 Zr at 3.32 Å and 6 Y at 3.34 Å [ZrN₆ octahedron]", "N1": "1 Zr at 2.28 Å, 2 Sc at 2.31 Å and 3 Y (2 at 2.41 and 1 at 2.42 Å)", "N2": "2 Zr at 2.29 Å, 1 Sc at 2.30 Å and 3 Y (1 at 2.40 and 2 at 2.42 Å)"}, "lowest_mixture_of_other_formulas": [{"formula": "Y5ZrN6", "space_group": "C2/m", "share_of_atoms": 0.6, "formation_energy_eV_per_atom": -1.976, "structure_is_from": "Alexandria"}, {"formula": "Sc2ZrN3", "space_group": "Immm", "share_of_atoms": 0.3, "formation_energy_eV_per_atom": -2.145, "structure_is_from": "Alexandria"}, {"formula": "ScZrN2", "space_group": "P4/mmm", "share_of_atoms": 0.1, "formation_energy_eV_per_atom": -2.106, "structure_is_from": "OQMD"}], "energy_above_that_mixture_meV_per_atom": 22}, "structure": {"cell": {"a": 5.748, "b": 3.323, "c": 5.788, "beta": 109.29}, "sites": [["Y", "1a", 0, 0, 0], ["Y", "1e", 0.5, 0.5, 0], ["Sc", "1f", 0, 0.5, 0.5], ["Zr", "1g", 0.5, 0, 0.5], ["N", "2m", 0.2472, 0, 0.7325], ["N", "2n", 0.2579, 0.5, 0.2682]], "relaxed_in": "r²SCAN", "before_relaxation": {"source": "a calculated one from the Alexandria database", "space_group": "P2/m", "cell": {"a": 5.779, "b": 3.341, "c": 5.815, "beta": 109.27}, "sites": [["Y", "1a", 0, 0, 0], ["Y", "1e", 0.5, 0.5, 0], ["Sc", "1f", 0, 0.5, 0.5], ["Zr", "1g", 0.5, 0, 0.5], ["N", "2m", 0.2464, 0, 0.7325], ["N", "2n", 0.2572, 0.5, 0.2679]]}}, "notes_on_the_results": {"notes": ["Through its 6 N, Y1 shares edges with 6 Y, 4 Sc and 2 Zr, and corners with 6 Zr. Through its 6 N, Y2 shares edges with 6 Y, 2 Sc and 4 Zr, and corners with 6 Sc. Through its 6 N, Sc shares edges with 6 Y, 2 Sc and 4 Zr, and corners with 6 Y. Through its 6 N, Zr shares edges with 6 Y, 4 Sc and 2 Zr, and corners with 6 Y.", "The formation energy is relative to hcp Y (ferromagnetic in r²SCAN, unlike the real metal; the moments lower that metal by about 40 meV per Y atom), hcp Sc (ferromagnetic in r²SCAN, unlike the real metal; the moments lower that metal by about 40 meV per Sc atom), ω-Zr (lower in r²SCAN than its usual form) and N₂ molecules.", "No lower state came from starting with parallel spins."]}, "run_times": {"relaxation_and_ground_state": ["The learned potential PET-MAD, first guess at the structure, which DFT may not use (8 atoms): 14 s on 4 vCPUs (AMD EPYC).", "r²SCAN single point, 4 runs (8 atoms): from 8 s (96 k-points, spin-polarised) to 17 s (324 k-points, spin-polarised, light settings) on 4 vCPUs (AMD EPYC), summing to 45 s.", "r²SCAN single point (8 atoms, 864 k-points): 10 s on 16 vCPUs (AMD EPYC).", "r²SCAN relaxation, 2 runs (8 atoms): 9 s (378 k-points, 5 steps) and 16 s (864 k-points, 4 steps) on 16 vCPUs (AMD EPYC).", "r²SCAN single point with band energies (8 atoms, 420 k-points, bands at 540 k-points): 12 s on 16 vCPUs (AMD EPYC).", "Together these used 16 vCPU-minutes."]}}